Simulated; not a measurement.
{"reaction": "Hf(CF3)(NMe2)3 → Hf(CF3)(NMe2)2 + NMe2", "what": "Loss of NMe2 from tris(dimethylamido)(trifluoromethyl)hafnium as a radical, in the gas", "ligands": {"CF3": "trifluoromethyl", "NMe2": "dimethylamido"}, "about": "Each species is calculated as one uncharged molecule in vacuum, in its lowest form found, whatever its form in a real solid, liquid or vapour. Molecules are chosen to fill series, and some have never been made.", "series": ["Loss of NMe2 from M(CF3)(NMe2)3 as a radical, in the gas", "Loss of X from Hf(CF3)X3 as a radical, in the gas", "Loss of NMe2 from Hf(NMe2)3Z as a radical, in the gas"], "method": {"program": "The DFT code, in Gaussian basis sets, with all electrons and scalar relativity (X2C).", "structures": "Shapes, conformers and spins were searched with the learned potential OrbMol-v2. The lowest few of each spin were then relaxed in PBE0-D3(BJ), which also gave the harmonic vibrations. That used x2c-TZVPPall on C and H, and the energies' basis on other atoms.", "energies": "Single points on those structures, each with a search for lower electronic states, in x2c-TZVPPall (quadruple zeta from K on) with added diffuse functions, and with no counterpoise correction. Open shells are unrestricted, and so is a singlet where that lowers it. Each species has the spin that is lowest in ωB97M-V, which is the main method. ωB97M(2) is a double hybrid. Its second-order term can fail badly for a partly filled d shell, above all in the first row.", "CCSD(T)": "On restricted Hartree–Fock orbitals, in x2c-TZVPPall, plus MP2's change on going to x2c-QZVPPall with added diffuse functions. Hf to Hg instead have cc-pwCVTZ-PP and cc-pwCVQZ-PP, with core potentials. The valence is correlated, with any shells just under it, and the rest is frozen. It isn't extrapolated to a complete basis.", "thermal_terms": "An ideal gas at 1 bar, of rigid rotors with PBE0-D3(BJ)'s unscaled harmonic vibrations. The entropy of modes under about 100 cm⁻¹ is damped by Grimme's formula. Only one conformer counts, so entropies and free energies of floppy molecules are rough. All the methods share these terms, and the spin–orbit shift.", "charges_and_bond_orders": "Intrinsic charges and spin populations come from the DFT code's own form of intrinsic atomic orbitals, and bond orders are Wiberg–Mayer indices in similar orbitals.", "spin_orbit_coupling": "Its shift is that of self-consistent two-component PBE0, in a triple-zeta basis with spin–orbit core potentials on heavy atoms. A light degenerate radical has its first-order lowering instead, and a free F, Cl or Br atom has its hydride's shift plus that lowering (an atom's from the DFT code's built-in PBE atom)."}, "check_against_measurements": "This reaction counts as unchecked, as the check had too few cases like it. On 30 measured transition metals' bond enthalpies (nearly all to F, Cl or methyl, and none of them to Zr or Hf), ωB97M-V is off by a mean of 18 kJ/mol (4.8%), and passes the marks that were set beforehand.", "check_of_the_search": "Of 139 random reactions that were searched again, with 2.5 times the effort and other random starts, 0 of 263 species and 2 of 32 saddles came out over 4 kJ/mol lower. The largest fall in a barrier was 41 kJ/mol (13%). The reaction enthalpies moved by a mean of 0.1 kJ/mol (0.04%). That leaves out 1 whose repeat hadn't ended.", "doubts": ["Some of these results are doubtful; see the notes after them."], "products_less_reactants": {"enthalpy_at_298_K_kJ_per_mol": {"ωB97M-V": 418.4, "PBE0-D3(BJ)": 402.0, "r²SCAN-D4": 387.4, "ωB97M(2)": 426.5, "CCSD(T)": 425.8}, "agreement": "The 5 values agree on its sign. They span 39 kJ/mol, or 9% of ωB97M-V's.", "its_parts_kJ_per_mol": {"ωB97M-V electronic energy": 429.7, "spin–orbit shift": 0.4, "PBE0-D3(BJ) zero-point energy": -14.0, "heating to 298 K": 2.3}, "PBE0-D3(BJ)_entropy_at_298_K_J_per_mol_K": 207, "ωB97M-V_Gibbs_energy_at_1_bar_kJ_per_mol": {"298 K": 357, "500 K": 314, "700 K": 273}, "D3(BJ)_dispersion's_part_of_PBE0's_value_kJ_per_mol": 19.8}, "the_broken_bond_in_PBE0-D3(BJ)": {"ligand": "NMe2", "distances_Å": {"Hf–N": 2.009}, "bond_order": 1.05, "relaxed_force_constant_N_per_m": 328, "ligand's_intrinsic_charge_e": -0.27, "ligand's_Bader_charge_e": -0.56, "electronic_energy_to_part_the_unrelaxed_fragments_kJ_per_mol": 432, "their_relaxation_afterwards_kJ_per_mol": {"the rest": -17, "the ligand": -2}}, "ceilings_on_the_rate": {"method": "A rough ceiling, as no path was searched: the equilibrium constant, times the rate at which the two products would rejoin if every collision of hard spheres 5 Å across did so, and at most kT/h. A barrier to rejoining, a change of spin or the need to line up makes the real rate lower, perhaps by powers of ten. It's the forward rate alone, in the high-pressure limit, so a small molecule at a reactor's pressure can be far slower, and a surface far faster. The rates aren't checked against measurements, and an error of 10 kJ/mol changes one 8-fold at 300 °C. The methods share their entropies, whose error can be tenfold too, and isn't in the spread.", "200 °C": {"log10_of_the_rate_per_s": {"ωB97M-V": -25.5, "PBE0-D3(BJ)": -23.7, "r²SCAN-D4": -22.1, "ωB97M(2)": -26.4, "CCSD(T)": -26.4}, "spread_across_methods_in_powers_of_ten": 4.3, "in_ωB97M-V": {"set_by": "the products' parting", "ΔH_kJ_per_mol": 417, "log10_of_the_prefactor_of_exp(−ΔH/RT)_per_s": 20.5}}, "300 °C": {"log10_of_the_rate_per_s": {"ωB97M-V": -17.5, "PBE0-D3(BJ)": -16.0, "r²SCAN-D4": -14.7, "ωB97M(2)": -18.3, "CCSD(T)": -18.2}, "spread_across_methods_in_powers_of_ten": 3.6, "in_ωB97M-V": {"set_by": "the products' parting", "ΔH_kJ_per_mol": 416, "log10_of_the_prefactor_of_exp(−ΔH/RT)_per_s": 20.4}}, "400 °C": {"log10_of_the_rate_per_s": {"ωB97M-V": -11.9, "PBE0-D3(BJ)": -10.6, "r²SCAN-D4": -9.5, "ωB97M(2)": -12.5, "CCSD(T)": -12.5}, "spread_across_methods_in_powers_of_ten": 3.0, "in_ωB97M-V": {"set_by": "the products' parting", "ΔH_kJ_per_mol": 415, "log10_of_the_prefactor_of_exp(−ΔH/RT)_per_s": 20.3}}}, "species": [{"species": "Hf(CF3)(NMe2)3", "name": "tris(dimethylamido)(trifluoromethyl)hafnium", "formula": "C7H18F3HfN3", "spin": "singlet", "starts_relaxed": {"by the learned potential": 32, "by DFT, until clearly higher": 1}, "in_PBE0-D3(BJ)": {"bonds_to_the_centre": [{"ligand": "CF3", "count": 1, "distances_Å": {"Hf–C": 2.32}, "bond_order": 0.65, "relaxed_force_constant_N_per_m": 158, "ligand's_intrinsic_charge_e": -0.51}, {"ligand": "NMe2", "count": 3, "distances_Å": {"Hf–N": 2.008}, "bond_order": 1.05, "relaxed_force_constant_N_per_m": 329, "ligand's_intrinsic_charge_e": -0.26}], "angles_degrees": {"C–Hf–N": [105, 106], "N–Hf–N": [113]}, "centre's_charge_e": {"intrinsic": 1.3, "Bader": 2.38}, "dipole_moment_D": 4.62, "highest_filled_level_eV": -6.51, "orbital_gap_eV": 6.09, "zero_point_energy_kJ_per_mol": 675.5, "entropy_at_298_K_J_per_mol_K": 615, "strongest_harmonic_infrared_bands_[cm⁻¹,km/mol]": [[980, 317], [1020, 425], [1172, 162], [2982, 461], [3026, 178]], "atoms_Å": "Hf 0.000 0.000 0.000; F 1.113 2.457 1.592; C 1.049 1.102 1.752; F 2.343 0.712 1.954; F 0.437 0.922 2.960; C -0.576 -3.048 0.687; N 0.297 -1.955 0.348; C 1.687 -2.351 0.272; H -1.614 -2.714 0.731; H -0.318 -3.482 1.662; H -0.518 -3.855 -0.056; H 1.858 -3.102 -0.511; H 2.332 -1.491 0.048; H 2.041 -2.766 1.224; C 1.759 0.024 -2.650; N 0.912 0.647 -1.667; C 0.708 2.058 -1.920; H 2.754 0.488 -2.678; H 1.888 -1.037 -2.430; H 1.331 0.105 -3.658; H 1.657 2.608 -1.929; H 0.091 2.515 -1.135; H 0.203 2.235 -2.879; C -2.595 0.074 1.304; N -1.932 0.540 0.105; C -2.795 1.323 -0.739; H -1.904 -0.487 1.946; H -3.441 -0.588 1.075; H -2.971 0.910 1.908; H -2.263 1.653 -1.633; H -3.168 2.215 -0.218; H -3.670 0.746 -1.067"}}, {"species": "Hf(CF3)(NMe2)2", "name": "bis(dimethylamido)(trifluoromethyl)hafnium", "formula": "C5H12F3HfN2", "spin": "doublet", "⟨S²⟩_in_ωB97M-V": 0.752, "starts_relaxed": {"by the learned potential": 32, "by DFT, until clearly higher": 3}, "in_PBE0-D3(BJ)": {"bonds_to_the_centre": [{"ligand": "CF3", "count": 1, "distances_Å": {"Hf–C": 2.273}, "bond_order": 0.66, "relaxed_force_constant_N_per_m": 177, "ligand's_intrinsic_charge_e": -0.45}, {"ligand": "NMe2", "count": 2, "distances_Å": {"Hf–N": 1.995}, "bond_order": 1.09, "relaxed_force_constant_N_per_m": 340, "ligand's_intrinsic_charge_e": -0.26}], "angles_degrees": {"C–Hf–N": [120], "N–Hf–N": [119]}, "centre's_charge_e": {"intrinsic": 0.97, "Bader": 1.88}, "centre's_intrinsic_spin_population": 1.04, "dipole_moment_D": 3.2, "highest_filled_level_eV": -4.34, "orbital_gap_eV": 3.22, "zero_point_energy_kJ_per_mol": 458.7, "entropy_at_298_K_J_per_mol_K": 543, "strongest_harmonic_infrared_bands_[cm⁻¹,km/mol]": [[976, 180], [1118, 221], [1228, 196], [2982, 213], [3031, 114]], "atoms_Å": "Hf 0.000 0.000 0.000; F 3.208 -0.420 0.239; C 2.208 0.002 -0.541; F 1.979 1.382 -0.110; F 2.714 0.125 -1.772; C 0.447 -1.241 2.598; N -0.589 -0.621 1.802; C -1.860 -0.566 2.473; H 1.400 -1.269 2.053; H 0.199 -2.279 2.852; H 0.624 -0.693 3.532; H -1.795 -0.004 3.414; H -2.609 -0.074 1.847; H -2.234 -1.570 2.711; C -0.872 0.209 -2.773; N -1.379 0.252 -1.420; C -2.798 0.477 -1.354; H -1.051 1.153 -3.304; H -1.329 -0.602 -3.354; H 0.212 0.032 -2.783; H -3.137 0.524 -0.317; H -3.078 1.423 -1.835; H -3.357 -0.326 -1.851"}}, {"species": "NMe2", "name": "dimethylaminyl radical", "formula": "C2H6N", "smiles": "C[N]C", "spin": "doublet", "⟨S²⟩_in_ωB97M-V": 0.754}], "notes_on_the_results": {"doubts": ["By the learned potential, Hf(CF3)(NMe2)2 has a rearranged form, with 1 C–F bond broken, that is about 207 kJ/mol lower. The values are for the intact form."]}, "run_times": ["search over shapes, conformers and spins, with the learned potential OrbMol-v2, 3 runs (9 to 32 atoms): 11 to 252 s each on 4 vCPUs (AMD EPYC).", "PBE0-D3(BJ) relaxations and vibrations, in the DFT code, 2 runs (23 to 32 atoms): 357 to 1,054 s each on 16 vCPUs (AMD EPYC).", "single points in four functionals, with PBE0's charges and bond orders, in the DFT code, 2 runs (23 to 32 atoms): 159 to 212 s each on 16 vCPUs (AMD EPYC).", "PBE0-D3(BJ) relaxations and vibrations, in the DFT code (9 atoms): 16 s on 4 vCPUs (AMD EPYC).", "single points in four functionals, with PBE0's charges and bond orders, in the DFT code (9 atoms): 31 s on 4 vCPUs (AMD EPYC).", "PBE0 single points without and with spin–orbit coupling, in the DFT code (32 atoms): 13 s on 16 vCPUs (AMD EPYC).", "CCSD(T) in a triple-zeta basis, and MP2 in a quadruple-zeta one, in the DFT code, 2 runs (23 to 32 atoms): 79 to 110 s each on one H200.", "PBE0 single points without and with spin–orbit coupling, in the DFT code (23 atoms): 114 s on 8 vCPUs (AMD EPYC).", "PBE0 single points without and with spin–orbit coupling, in the DFT code (9 atoms): 23 s on 4 vCPUs (AMD EPYC).", "CCSD(T) in a triple-zeta basis, and MP2 in a quadruple-zeta one, in the DFT code (9 atoms): 28 s on 8 vCPUs (AMD EPYC).", "PBE0-D3(BJ) single points of the two unrelaxed fragments, in the DFT code (23 atoms): 25 s on 8 vCPUs (AMD EPYC)."]}